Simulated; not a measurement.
{"formula": "C5H22B11NSn", "space_group": "P-1", "property": "Mössbauer parameters", "of": {"nucleus": "119Sn"}, "method": {"name": "r²SCAN+rVV10", "program": "dft", "known_error": "In our tests its isomer shifts missed 27 measured ones by 0.12 mm/s on average, and its splittings were typically a quarter off, and too large for tin(II)."}, "notes": ["The parameters are for atoms at rest. Velocities are for the γ ray of 23.87 keV. The splitting has the sign of eQVzz, for the excited level's tabulated quadrupole moment Q of −132 mb (Stone, IAEA, INDC(NDS)-0833, 2021).", "The isomer shift is against CaSnO₃ or SnO₂, from the density at the nucleus by a straight line that is fitted to the measured shifts of 27 sites. How well it ranks similar crystals hasn't been tested.", "Spin–orbit coupling is left out, which can move the gradients at and beside Sn. In our tests it moved some heavy elements' by next to nothing, and Bi's in Bi₂Se₃ by over half.", "The remaining notes are on the crystal's structure and ground state.", "In a crystal of molecules, the gap in r²SCAN+rVV10 was typically 35 to 45% narrower than by G₀W₀ in our tests."], "values": {"sites": {"Sn": {"isomer_shift_mm_per_s": 1.35, "quadrupole_splitting_mm_per_s": 1.44, "Vzz_1e21_V_per_m2": -17.3, "asymmetry": 0.05, "Vzz_axis": "towards a neighbouring C"}}}, "structure": {"cell": {"a": 7.001, "b": 9.484, "c": 11.275, "alpha": 86.33, "beta": 87.89, "gamma": 70.28}, "sites": [["N", "2i", 0.0985, 0.1189, 0.2039], ["H", "2i", 0.0431, 0.5896, 0.8776], ["H", "2i", 0.0359, 0.8392, 0.0885], ["H", "2i", 0.0977, 0.1115, 0.657], ["H", "2i", 0.0858, 0.3429, -0.0125], ["H", "2i", 0.0922, 0.5739, 0.2631], ["H", "2i", 0.117, 0.8646, 0.6618], ["H", "2i", 0.1188, 0.6904, 0.7273], ["H", "2i", 0.1274, 0.2453, 0.4653], ["H", "2i", 0.2142, 0.4005, 0.0942], ["H", "2i", 0.1786, 0.4044, 0.393], ["H", "2i", 0.19, 0.651, 0.4986], ["H", "2i", 0.2018, 0.9851, 0.465], ["H", "2i", 0.2504, 0.9207, 0.8518], ["H", "2i", 0.2612, 0.7421, 0.9143], ["H", "2i", 0.2475, 0.3478, 0.812], ["H", "2i", 0.3397, 0.2168, 0.3649], ["H", "2i", 0.3334, 0.1224, 0.0972], ["H", "2i", 0.4175, 0.7551, 0.7905], ["H", "2i", 0.4255, 0.5702, 0.0823], ["H", "2i", 0.4354, 0.8886, 0.0508], ["H", "2i", 0.4556, 0.013, 0.7254], ["H", "2i", 0.4746, 0.5552, 0.6719], ["Sn", "2i", 0.4323, 0.2858, 0.5717], ["B", "2i", 0.0779, 0.8394, 0.3166], ["B", "2i", 0.1571, 0.8083, 0.1659], ["B", "2i", 0.1907, 0.654, 0.2693], ["B", "2i", 0.206, 0.9514, 0.24], ["B", "2i", 0.248, 0.7001, 0.4096], ["B", "2i", 0.2565, 0.8954, 0.3905], ["B", "2i", 0.3863, 0.6522, 0.1625], ["B", "2i", 0.3939, 0.838, 0.144], ["B", "2i", 0.4171, 0.3009, 0.7744], ["B", "2i", 0.4485, 0.5767, 0.3086], ["B", "2i", 0.4628, 0.895, 0.2771], ["C", "2i", 0.1018, 0.3453, 0.0836], ["C", "2i", 0.1061, 0.8047, 0.7461], ["C", "2i", 0.1841, 0.1887, 0.1299], ["C", "2i", 0.243, 0.2899, 0.4297], ["C", "2i", 0.2682, 0.8061, 0.8314]], "relaxed_in": "r²SCAN+rVV10", "starting_structure": "a measured one from the Crystallography Open Database"}, "ground_state": {"method": "r²SCAN+rVV10", "program": "dft", "energy_above_hull_meV_per_atom": 126, "magnetic_order": "none"}, "notes_on_the_results": {"notes": ["By Löwdin's projections, Sn's valence shell holds 0.98 s and 1.88 p electrons, of which the p orbital along the axis of Vzz holds 0.68 electrons, and the two across it 0.60 each on average. These counts move charge from anions to cations, so they compare only between sites with like neighbours, and to about 0.03 electron. In our tests an imbalance of under 0.2 electron followed the gradient poorly. In a few test crystals an s electron was worth about +3.6 mm/s of shift, and a p electron −0.4.", "The remaining notes are on the crystal's structure and ground state.", "Its volume ends 5% smaller than in the measured structure from which it began. The calculation leaves out thermal and zero-point expansion."]}, "run_times": {"this_property": ["r²SCAN+rVV10 single point with electric field gradients (80 atoms, 72 k-points): 35 s on 16 vCPUs (AMD EPYC).", "r²SCAN+rVV10 single point (80 atoms, 72 k-points): 53 s on 16 vCPUs (AMD EPYC).", "Together these used 23 vCPU-minutes."]}}